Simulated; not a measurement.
{"formula": "SrBi4Fe5O15", "space_group": "P1", "property": "band gap", "method": {"name": "HSE06, without phonons or spin–orbit coupling, but for the values that name the coupling", "program": "dft", "known_error": "In our tests on 44 magnetic insulators of 3d metals, HSE06 missed the measured gap, mostly an edge of absorption, by 0.7 eV on average, and was usually too wide."}, "notes": ["Whether the gap is direct is left open, since the calculated cell is nearly 5 copies of a smaller one, whose bands it folds together.", "HSE06 can hold up moments and open a false gap in a compound that is really a metal, as many with one d electron or a mixed valence are.", "That is with the moments along c, and is only an estimate, since a magnet's band edges may be other states in the two methods.", "The remaining notes are on the crystal's structure and ground state.", "r²SCAN+U can choose the wrong magnetic order, or give one to a crystal that really has none."], "caution": "The crystal's structure or ground state is in some doubt; see the notes after the results.", "structure": {"cell": {"a": 5.346, "b": 7.036, "c": 9.986, "alpha": 113.95, "beta": 102.93, "gamma": 91.6}, "sites": [["Sr", "1a", 0.0057, -0.0076, 0.0233], ["Bi", "1a", 0.2543, 0.798, 0.4465], ["Bi", "1a", 0.452, 0.5977, 0.8583], ["Bi", "1a", 0.6413, 0.3804, 0.2525], ["Bi", "1a", 0.8501, 0.1722, 0.646], ["Fe", "1a", 0.181, 0.287, 0.4118], ["Fe", "1a", 0.3929, 0.0927, 0.8195], ["Fe", "1a", 0.5696, 0.9025, 0.2094], ["Fe", "1a", 0.7805, 0.6878, 0.6175], ["Fe", "1a", 0.9852, 0.4941, 1.0217], ["O", "1a", 0.0187, 0.3988, 0.1704], ["O", "1a", 0.0593, 0.9148, 0.6669], ["O", "1a", 0.1462, 0.302, 0.87], ["O", "1a", 0.2263, 0.1839, 0.5588], ["O", "1a", 0.2712, 0.7133, 0.0786], ["O", "1a", 0.3691, 0.123, 0.2647], ["O", "1a", 0.4468, 0.5268, 0.4688], ["O", "1a", 0.4744, -0.0159, 0.9614], ["O", "1a", 0.5606, 0.9238, 0.6603], ["O", "1a", 0.6236, 0.8388, 0.3798], ["O", "1a", 0.657, 0.3255, 0.8697], ["O", "1a", 0.7485, 0.7151, 0.0731], ["O", "1a", 0.8219, 0.636, 0.7882], ["O", "1a", 0.8452, 0.1138, 0.2631], ["O", "1a", 0.9403, 0.5027, 0.4647]], "relaxed_in": "r²SCAN+U (U = 2.5 eV on Fe)", "starting_structure": "a calculated one from the Materials Project"}, "values": {"band_gap_eV": 1.07, "gap_type": null, "least_direct_gap_eV": null, "band_gap_with_spin_orbit_eV": 1.05, "sizes_of_the_largest_moments_within_atomic_spheres_μB": {"Fe": 3.82, "O": 0.24}}, "ground_state": {"method": "r²SCAN+U", "program": "dft", "energy_above_hull_meV_per_atom": 37, "band_gap_eV": 0.39, "band_gap_with_spin_orbit_eV": 0.37, "magnetic_order": "ferrimagnetic"}, "notes_on_the_results": {"notes": ["The gap with spin–orbit coupling is HSE06's, less the 0.02 eV that the coupling takes from the gap in r²SCAN+U on this structure.", "The coupling changes the ground state's gap by at most a third, and on average narrows its direct gaps by under a third of the least one, so the bands are taken not to be inverted by it.", "The remaining notes are on the crystal's structure and ground state.", "The crystal's relaxation moved far from the starting structure."]}, "run_times": {"this_property": ["HSE06 single point with band energies (25 atoms, 24 k-points, bands at 6 k-points, spin-polarised): 2.1 min on 16 vCPUs (AMD EPYC)."]}}